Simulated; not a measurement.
{"formula": "BaMgAu5Si2", "space_group": "P4/mmm", "property": "relaxed structure and formation energy", "method": {"name": "r²SCAN", "program": "dft", "known_error": "On alloys and other crystals with few anions or none in our tests, it missed measured formation enthalpies by 0.05 eV per atom and volumes by 1.5% on average. Its competing phases and elements may have used any of our builds. Put on one zero, their energies agreed within 0.13 meV per atom in nine of ten, but about one magnetic run in fifty ended in another state."}, "notes": ["A learned potential took the relaxation's first steps, and DFT finished it. No distortion of lower symmetry was looked for, except any that an order of spins or orbitals brings, so the crystal may be unstable against one.", "The values with spin–orbit coupling rest on a further run, with no atom moved. All the others leave it out.", "The hull is built from a list of measured and predicted phases of these elements, in the same method. Most of those were relaxed by a learned potential and then loosely by DFT, which in a few left the potential's cell as it was.", "In our tests the cohesive energies of 22 transition metals missed by 0.4 eV per atom on average, and a compound carries its elements' errors in proportion.", "The states at the Fermi level are averaged over about 0.1 eV.", "A label such as Au1 counts that element's sites, in the structure's order.", "The formation energy is relative to bcc Ba, hcp Mg, fcc Au and diamond Si.", "Our list of phases has no other structure of this formula, so none was compared."], "values": {"formation_energy_eV_per_atom": -0.425, "energy_above_hull_meV_per_atom": 76, "cohesive_energy_eV_per_atom": 3.78, "band_gap_eV": 0.0, "states_at_fermi_level_per_eV_per_atom": 0.32, "unenhanced_sommerfeld_coefficient_mJ_per_K2_per_mol_of_atoms": 0.76, "density_g_per_cm3": 9.86, "volume_Å3_per_atom": 22.51, "magnetic_order": "none", "formation_energy_with_spin_orbit_eV_per_atom": -0.434, "band_gap_with_spin_orbit_eV": 0.0, "states_at_fermi_level_with_spin_orbit_per_eV_per_atom": 0.32, "dimensions_of_bonding": 3, "is_polar": false, "nearest_neighbours_Å": {"Au–Si": 2.4, "Mg–Au": 2.8, "Ba–Au": 3.31}, "neighbours": {"Ba": "12 Au (4 at 3.31 and 8 at 3.88 Å)", "Mg": "8 Au at 2.80 Å [cube]", "Au1": "2 Si at 2.40 Å (180° apart) and 4 Ba at 3.31 Å", "Au2": "2 Si at 2.44 Å (146° apart), 2 Mg at 2.80 Å, 5 Au (1 at 3.07 and 4 at 3.31 Å) and 2 Ba at 3.88 Å", "Si": "5 Au (1 at 2.40 and 4 at 2.44 Å) [square pyramid]"}, "shortest_distances_of_other_pairs_Å": {"Mg–Si": 3.99}, "lowest_mixture_of_other_formulas": [{"formula": "BaAu5Si2", "space_group": "Pnma", "share_of_atoms": 0.444, "formation_energy_eV_per_atom": -0.442, "structure_is_by_analogy": true}, {"formula": "BaAu3Si", "space_group": "P4/nmm", "share_of_atoms": 0.278, "formation_energy_eV_per_atom": -0.612, "structure_is_from": "OQMD"}, {"formula": "MgAu", "space_group": "Pm-3m", "share_of_atoms": 0.222, "formation_energy_eV_per_atom": -0.61, "structure_is_from": "the Materials Project"}, {"formula": "Si", "share_of_atoms": 0.056}], "energy_above_that_mixture_meV_per_atom": 76}, "structure": {"cell": {"a": 4.675, "c": 9.27}, "sites": [["Ba", "1a", 0, 0, 0], ["Mg", "1b", 0, 0, 0.5], ["Au", "1c", 0.5, 0.5, 0], ["Au", "4i", 0, 0.5, 0.3345], ["Si", "2h", 0.5, 0.5, 0.2584]], "relaxed_in": "r²SCAN", "before_relaxation": {"source": "a calculated one from the Alexandria database", "space_group": "P4/mmm", "cell": {"a": 4.701, "c": 9.438}, "sites": [["Ba", "1a", 0, 0, 0], ["Mg", "1b", 0, 0, 0.5], ["Au", "1c", 0.5, 0.5, 0], ["Au", "4i", 0, 0.5, 0.3345], ["Si", "2h", 0.5, 0.5, 0.2558]]}}, "notes_on_the_results": {"notes": ["No lower state came from starting with parallel spins."]}, "run_times": {"relaxation_and_ground_state": ["The learned potential PET-MAD, first guess at the structure, which DFT may not use (9 atoms): 14 s on 4 vCPUs (AMD EPYC).", "r²SCAN single point, 5 runs (9 atoms): from 11 s (192 k-points, light settings) to 18 s (192 k-points, spin-polarised, light settings) on 4 vCPUs (AMD EPYC), summing to 69 s.", "r²SCAN relaxation (9 atoms, 192 k-points, 7 steps): 19 s on 4 vCPUs (AMD EPYC).", "r²SCAN relaxation (9 atoms, 432 k-points, 4 steps): 10 s on 16 vCPUs (AMD EPYC).", "r²SCAN single point with band energies (9 atoms, 216 k-points, bands at 121 k-points): 11 s on 16 vCPUs (AMD EPYC).", "r²SCAN single point with density of states (9 atoms, 108 k-points, 864-point k-mesh for the density of states): 21 s on 4 vCPUs (AMD EPYC).", "r²SCAN+SOC single point with density of states (9 atoms, 108 k-points, 864-point k-mesh for the density of states): 24 s on 16 vCPUs (AMD EPYC).", "Together these used 20 vCPU-minutes."]}}